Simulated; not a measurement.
{"material": "Pt(111) on Al₂O₃(100) (β-gallia structure)", "family": "metal films on oxides and halides", "design": {"metal": "Pt(111)", "substrate": "theta-Al2O3(100)"}, "interface": "Pt(111) on Al₂O₃(100) (β-gallia structure)", "metal_structure": "fcc", "model": "A clean film on a clean face, at 0 K. It is strained to a common cell with at least six of its atoms to a layer, and never to a smaller one or a multiple of that, even where the two lattices match, so it usually meets the face at many different sites. The work of adhesion is the work to part them, or twice the metal's surface energy if that is less. The contact angle follows from it by the Young–Dupré equation.", "method": "r²SCAN+rVV10 with PAW at 450 eV, in the DFT code. The learned potential PET-MAD searched for the face's reconstruction and the film's placing, and DFT relaxed the lowest that it found, with the ceramic's lower half held and the film's outer layers rigid. There is no dipole correction. Each material's crystal and surface energy, and an insulator's band edges, were calculated once beforehand, and aren't among this design's timed runs.", "check_against_measurements": {"summary": "The work of adhesion was compared with published wetting, mostly read at second hand (Harding 1970, Ogino 1973, Li 1992, Gladkikh 2015, and others). Nearly all is of liquid drops, whose works were divided by 0.78, the median ratio of the liquids' measured tensions to the calculated surface energies. On 46 pairs, changes were 0.73 J/m² off, against 0.84 for predicting none, but changes of substrate alone were no better than predicting none, and Fe, Co and Ni on silica came out about 1 J/m² too low. So the least change is supported only for a change of metal. A single contact angle, fitted to all pairs, does better, at 0.60. Pairs that reacted in the laboratory were left out, though some are allowed here, such as Ti on MgO. The angle was not scored, and the height and the barrier are unchecked. Three pairs that were found later, on Y₂O₃ and BaTiO₃, were missed by 0.4 to 0.6 J/m², and leave those figures nearly as they are. Only 16 of the listed crystals were compared, so the rest are unchecked, as are films of Sb, Bi and compounds.", "properties": {"work of adhesion": {"bar": "missed, with an error in a change of 0.73 J/m² where at most 0.45 was allowed, and 73% of signs right where 80% were needed", "least_change_taken_as_resolved": "0.8 J/m²"}}, "failed": {"a work of adhesion's change between two substrates": "an error in a change of 0.68 J/m², against a bar of 0.45 and 0.60 for predicting no change"}}, "work_of_adhesion_J_per_m2": 0.7, "work_to_part_J_per_m2": 0.7, "work_to_part_before_sides_relax_J_per_m2": 0.75, "work_to_part_by_PET_MAD_J_per_m2": 0.26, "given_back_as_sides_relax_J_per_m2": {"film": 0.0, "ceramic": 0.05}, "contact_angle_degrees": 132, "metal_surface_energy_J_per_m2": 2.1, "ceramic_surface_energy_mean_of_both_faces_J_per_m2": 1.01, "first_layer_above_highest_ceramic_atom_angstrom": 2.71, "first_layer_to_nearest_ceramic_atom": {"Pt–O": {"least_angstrom": 2.69, "mean_angstrom": 2.96, "film_atoms": 12, "film_atoms_near_the_least": 9, "near_means_within_angstrom": 0.35}, "Pt–Al": {"least_angstrom": 2.96, "mean_angstrom": 3.37, "film_atoms": 12, "film_atoms_near_the_least": 5, "near_means_within_angstrom": 0.35}}, "in_the_top_angstrom_of_a_cell_of_the_bare_face": "2 O and 2 Al", "area_angstrom2": 81.5, "film_principal_strains": [0.0107, 0.0069], "angle_as_laid_between_film_shortest_in_plane_bond_and_face_shortest_repeat_degrees": 30.1, "k_mesh": [5, 2, 1], "electron_barrier_with_HSE06_edges_eV": 3.8, "ceramic_HSE06_gap_on_its_mesh_eV": 6.62, "barrier_range_over_the_middle_atoms_eV": 0.25, "barrier_definition": "The bulk's HSE06 conduction edge, lined up on the electrostatic potential at the slab's middle atoms, less the slab's r²SCAN+rVV10 Fermi level. The range is the span of those atoms' line-ups. That span is between single sites of a thin, relaxed slab, and isn't the mean's error. In 173 test designs the innermost atoms alone moved the mean by at most about 0.25 eV.", "bulk_HSE06_and_r2SCAN_edges_seconds_on_16_CPUs": 48, "crystals": ["Al₂O₃ is indexed in C2/m, with a = 11.780 Å, b = 2.905 Å, c = 5.611 Å, β = 104.1°, as DFT relaxed it. It started from the Crystallography Open Database's entry 1200005, which PET-MAD relaxed first."], "structure_relaxed_by_PET_MAD": {"cell_angstrom": [[0.0, 5.611, 0.0], [-14.524, 0.0, 0.0], [0.0, 0.0, 30.143]], "elements": ["O", "O", "O", "O", "O", "O", "O", "O", "O", "O", "Al", "Al", "Al", "Al", "Al", "Al", "Al", "Al", "Al", "Al", "O", "O", "O", "O", "O", "O", "O", "O", "O", "O", "Al", "Al", "Al", "Al", "Al", "Al", "Al", "Al", "Al", "Al", "O", "O", "O", "O", "O", "O", "O", "O", "O", "O", "O", "O", "O", "O", "O", "O", "O", "O", "O", "O", "Al", "Al", "Al", "Al", "Al", "Al", "Al", "Al", "Al", "Al", "O", "O", "O", "O", "O", "O", "O", "O", "O", "O", "Al", "Al", "Al", "Al", "Al", "Al", "Al", "Al", "Al", "Al", "O", "O", "O", "O", "O", "O", "O", "O", "O", "O", "Pt", "Pt", "Pt", "Pt", "Pt", "Pt", "Pt", "Pt", "Pt", "Pt", "Pt", "Pt", "Pt", "Pt", "Pt", "Pt", "Pt", "Pt", "Pt", "Pt", "Pt", "Pt", "Pt", "Pt", "Pt", "Pt", "Pt", "Pt", "Pt", "Pt", "Pt", "Pt", "Pt", "Pt", "Pt", "Pt", "Pt", "Pt", "Pt", "Pt", "Pt", "Pt", "Pt", "Pt", "Pt", "Pt", "Pt", "Pt"], "positions_angstrom": [[-11.619, 2.686, 5.5], [-8.714, 2.686, 5.5], [-5.81, 2.686, 5.5], [-2.905, 2.686, 5.5], [0.0, 2.686, 5.5], [-11.619, 0.238, 5.529], [-8.714, 0.238, 5.529], [-5.81, 0.238, 5.529], [-2.905, 0.238, 5.529], [0.0, 0.238, 5.529], [-10.167, 1.467, 5.748], [-7.262, 1.467, 5.748], [-4.357, 1.467, 5.748], [-1.452, 1.467, 5.748], [-13.072, 1.467, 5.748], [-11.62, 4.261, 6.349], [-8.715, 4.261, 6.349], [-5.81, 4.261, 6.349], [-2.905, 4.261, 6.349], [-0.0, 4.261, 6.349], [-10.167, 4.24, 7.364], [-7.262, 4.24, 7.364], [-4.357, 4.24, 7.364], [-1.453, 4.24, 7.364], [-13.072, 4.24, 7.364], [-10.167, 1.496, 7.562], [-7.262, 1.496, 7.562], [-4.357, 1.496, 7.562], [-1.453, 1.496, 7.562], [-13.072, 1.496, 7.562], [-11.62, 1.459, 8.522], [-8.715, 1.459, 8.522], [-5.81, 1.459, 8.522], [-2.905, 1.459, 8.522], [-0.0, 1.459, 8.522], [-10.167, 4.338, 9.262], [-7.262, 4.338, 9.262], [-4.357, 4.338, 9.262], [-1.452, 4.338, 9.262], [-13.072, 4.338, 9.262], [-11.619, 5.516, 9.298], [-8.714, 5.516, 9.298], [-5.81, 5.516, 9.298], [-2.905, 5.516, 9.298], [0.0, 5.516, 9.298], [-11.619, 2.982, 9.436], [-8.714, 2.982, 9.436], [-5.81, 2.982, 9.436], [-2.905, 2.982, 9.436], [0.0, 2.982, 9.436], [-10.167, 4.167, 11.198], [-7.261, 4.167, 11.198], [-4.353, 4.167, 11.199], [-1.452, 4.169, 11.199], [-13.075, 4.168, 11.2], [-10.166, 1.647, 11.313], [-7.26, 1.648, 11.313], [-4.352, 1.649, 11.317], [-1.451, 1.65, 11.314], [-13.075, 1.649, 11.318], [-11.618, 2.821, 11.376], [-8.714, 2.822, 11.375], [-5.809, 2.821, 11.375], [-2.903, 2.824, 11.375], [0.0, 2.824, 11.376], [-10.163, 0.091, 12.109], [-7.26, 0.091, 12.108], [-4.351, 0.091, 12.109], [-1.449, 0.094, 12.107], [-13.073, 0.091, 12.11], [-11.619, 0.053, 13.081], [-8.712, 0.059, 13.088], [-5.805, 0.054, 13.08], [-2.898, 0.059, 13.09], [-0.002, 0.059, 13.092], [-11.621, 2.915, 13.265], [-8.713, 2.917, 13.265], [-5.806, 2.914, 13.264], [-2.898, 2.92, 13.271], [-0.005, 2.921, 13.272], [-10.166, 2.895, 14.263], [-7.26, 2.894, 14.263], [-4.356, 2.894, 14.263], [-1.452, 2.903, 14.275], [-13.071, 2.894, 14.264], [-11.615, 0.079, 14.921], [-8.712, 0.081, 14.935], [-5.808, 0.078, 14.92], [-2.907, 0.087, 14.933], [0.008, 0.086, 14.936], [-10.174, 1.317, 15.088], [-7.251, 1.317, 15.087], [-4.357, 1.311, 15.089], [-1.452, 1.328, 15.11], [-13.068, 1.313, 15.089], [-10.165, 4.462, 15.113], [-7.257, 4.462, 15.115], [-4.35, 4.46, 15.112], [-1.452, 4.473, 15.144], [-13.074, 4.459, 15.115], [-8.802, 3.47, 17.892], [-8.803, 6.273, 17.882], [-11.219, 4.89, 17.88], [-13.634, 3.463, 17.87], [-11.21, 7.695, 17.884], [-13.652, 6.27, 17.857], [-16.077, 4.859, 17.823], [-18.504, 3.477, 17.861], [-16.068, 7.671, 17.835], [-18.497, 6.286, 17.85], [-6.39, 4.879, 17.867], [-6.395, 7.682, 17.878], [-7.178, 3.457, 20.162], [-7.179, 6.264, 20.156], [-9.597, 4.868, 20.163], [-12.021, 3.457, 20.153], [-9.599, 7.674, 20.164], [-12.02, 6.262, 20.152], [-14.445, 4.873, 20.134], [-16.859, 3.444, 20.123], [-14.444, 7.676, 20.134], [-16.863, 6.247, 20.122], [-19.286, 4.872, 20.137], [-19.282, 7.678, 20.143], [-5.555, 3.452, 22.377], [-5.555, 6.258, 22.377], [-7.976, 4.855, 22.377], [-10.397, 3.452, 22.377], [-7.976, 7.661, 22.377], [-10.397, 6.258, 22.377], [-12.817, 4.855, 22.377], [-15.238, 3.452, 22.377], [-12.817, 7.661, 22.377], [-15.238, 6.258, 22.377], [-17.659, 4.855, 22.377], [-17.659, 7.661, 22.377], [-8.783, 3.452, 24.644], [-8.783, 6.258, 24.644], [-11.204, 4.855, 24.644], [-13.624, 3.452, 24.644], [-11.204, 7.661, 24.644], [-13.624, 6.258, 24.644], [-16.045, 4.855, 24.644], [-18.466, 3.452, 24.644], [-16.045, 7.661, 24.644], [-18.466, 6.258, 24.644], [-6.362, 4.855, 24.644], [-6.362, 7.661, 24.644]]}, "structure_relaxed_by_DFT": {"cell_angstrom": [[0.0, 5.611, 0.0], [-14.524, 0.0, 0.0], [0.0, 0.0, 30.143]], "elements": ["O", "O", "O", "O", "O", "O", "O", "O", "O", "O", "Al", "Al", "Al", "Al", "Al", "Al", "Al", "Al", "Al", "Al", "O", "O", "O", "O", "O", "O", "O", "O", "O", "O", "Al", "Al", "Al", "Al", "Al", "Al", "Al", "Al", "Al", "Al", "O", "O", "O", "O", "O", "O", "O", "O", "O", "O", "O", "O", "O", "O", "O", "O", "O", "O", "O", "O", "Al", "Al", "Al", "Al", "Al", "Al", "Al", "Al", "Al", "Al", "O", "O", "O", "O", "O", "O", "O", "O", "O", "O", "Al", "Al", "Al", "Al", "Al", "Al", "Al", "Al", "Al", "Al", "O", "O", "O", "O", "O", "O", "O", "O", "O", "O", "Pt", "Pt", "Pt", "Pt", "Pt", "Pt", "Pt", "Pt", "Pt", "Pt", "Pt", "Pt", "Pt", "Pt", "Pt", "Pt", "Pt", "Pt", "Pt", "Pt", "Pt", "Pt", "Pt", "Pt", "Pt", "Pt", "Pt", "Pt", "Pt", "Pt", "Pt", "Pt", "Pt", "Pt", "Pt", "Pt", "Pt", "Pt", "Pt", "Pt", "Pt", "Pt", "Pt", "Pt", "Pt", "Pt", "Pt", "Pt"], "positions_angstrom": [[-11.619, 2.686, 5.5], [-8.714, 2.686, 5.5], [-5.81, 2.686, 5.5], [-2.905, 2.686, 5.5], [0.0, 2.686, 5.5], [-11.619, 0.238, 5.529], [-8.714, 0.238, 5.529], [-5.81, 0.238, 5.529], [-2.905, 0.238, 5.529], [0.0, 0.238, 5.529], [-10.167, 1.467, 5.748], [-7.262, 1.467, 5.748], [-4.357, 1.467, 5.748], [-1.452, 1.467, 5.748], [-13.072, 1.467, 5.748], [-11.62, 4.261, 6.349], [-8.715, 4.261, 6.349], [-5.81, 4.261, 6.349], [-2.905, 4.261, 6.349], [-0.0, 4.261, 6.349], [-10.167, 4.24, 7.364], [-7.262, 4.24, 7.364], [-4.357, 4.24, 7.364], [-1.453, 4.24, 7.364], [-13.072, 4.24, 7.364], [-10.167, 1.496, 7.562], [-7.262, 1.496, 7.562], [-4.357, 1.496, 7.562], [-1.453, 1.496, 7.562], [-13.072, 1.496, 7.562], [-11.62, 1.459, 8.522], [-8.715, 1.459, 8.522], [-5.81, 1.459, 8.522], [-2.905, 1.459, 8.522], [-0.0, 1.459, 8.522], [-10.167, 4.338, 9.262], [-7.262, 4.338, 9.262], [-4.357, 4.338, 9.262], [-1.452, 4.338, 9.262], [-13.072, 4.338, 9.262], [-11.619, 5.516, 9.298], [-8.714, 5.516, 9.298], [-5.81, 5.516, 9.298], [-2.905, 5.516, 9.298], [0.0, 5.516, 9.298], [-11.619, 2.982, 9.436], [-8.714, 2.982, 9.436], [-5.81, 2.982, 9.436], [-2.905, 2.982, 9.436], [0.0, 2.982, 9.436], [-10.166, 4.166, 11.198], [-7.262, 4.166, 11.198], [-4.354, 4.165, 11.196], [-1.453, 4.166, 11.195], [-13.076, 4.165, 11.197], [-10.166, 1.644, 11.317], [-7.262, 1.645, 11.315], [-4.354, 1.647, 11.316], [-1.453, 1.648, 11.31], [-13.076, 1.646, 11.317], [-11.619, 2.818, 11.378], [-8.714, 2.819, 11.379], [-5.811, 2.818, 11.378], [-2.904, 2.821, 11.377], [-0.001, 2.82, 11.378], [-10.165, 0.089, 12.116], [-7.264, 0.09, 12.114], [-4.355, 0.089, 12.106], [-1.453, 0.093, 12.101], [-13.076, 0.089, 12.109], [-11.624, 0.051, 13.078], [-8.713, 0.058, 13.092], [-5.806, 0.052, 13.079], [-2.9, 0.057, 13.081], [-0.008, 0.057, 13.083], [-11.622, 2.914, 13.253], [-8.712, 2.917, 13.258], [-5.806, 2.915, 13.255], [-2.899, 2.918, 13.261], [-0.008, 2.918, 13.261], [-10.168, 2.896, 14.252], [-7.259, 2.898, 14.257], [-4.356, 2.889, 14.254], [-1.453, 2.906, 14.267], [-13.073, 2.89, 14.253], [-11.618, 0.073, 14.916], [-8.716, 0.09, 14.944], [-5.81, 0.076, 14.916], [-2.911, 0.085, 14.916], [0.006, 0.087, 14.921], [-10.182, 1.318, 15.066], [-7.245, 1.322, 15.073], [-4.356, 1.304, 15.07], [-1.457, 1.332, 15.1], [-13.073, 1.306, 15.067], [-10.17, 4.463, 15.095], [-7.255, 4.467, 15.102], [-4.348, 4.452, 15.101], [-1.456, 4.48, 15.128], [-13.083, 4.454, 15.096], [-8.801, 3.442, 17.88], [-8.797, 6.24, 17.851], [-11.215, 4.865, 17.85], [-13.621, 3.445, 17.845], [-11.207, 7.661, 17.865], [-13.636, 6.253, 17.826], [-16.05, 4.826, 17.799], [-18.488, 3.451, 17.836], [-16.049, 7.642, 17.814], [-18.474, 6.262, 17.819], [-6.378, 4.858, 17.834], [-6.387, 7.658, 17.854], [-7.17, 3.452, 20.117], [-7.174, 6.257, 20.111], [-9.601, 4.861, 20.12], [-12.028, 3.454, 20.114], [-9.6, 7.665, 20.121], [-12.03, 6.257, 20.111], [-14.455, 4.865, 20.094], [-16.858, 3.448, 20.091], [-14.45, 7.667, 20.097], [-16.865, 6.25, 20.087], [-19.281, 4.865, 20.097], [-19.274, 7.67, 20.102], [-5.563, 3.462, 22.318], [-5.563, 6.267, 22.318], [-7.984, 4.864, 22.318], [-10.404, 3.462, 22.318], [-7.984, 7.67, 22.318], [-10.404, 6.267, 22.318], [-12.825, 4.864, 22.318], [-15.246, 3.462, 22.318], [-12.825, 7.67, 22.318], [-15.246, 6.267, 22.318], [-17.666, 4.864, 22.318], [-17.666, 7.67, 22.318], [-8.791, 3.462, 24.585], [-8.791, 6.267, 24.585], [-11.211, 4.864, 24.585], [-13.632, 3.462, 24.585], [-11.211, 7.67, 24.585], [-13.632, 6.267, 24.585], [-16.053, 4.864, 24.585], [-18.473, 3.462, 24.585], [-16.053, 7.67, 24.585], [-18.473, 6.267, 24.585], [-6.37, 4.864, 24.585], [-6.37, 7.67, 24.585]]}, "run_times": ["search of a film's placings with PET-MAD (148 atoms): 97 s on 16 vCPUs (AMD EPYC).", "r²SCAN+rVV10 relaxation of a slab, 5 runs (48 to 148 atoms): 90 to 491 s each on 16 vCPUs (AMD EPYC, Intel Xeon).", "r²SCAN+rVV10 levels of a slab (148 atoms): 104 s on 16 vCPUs (AMD EPYC)."]}